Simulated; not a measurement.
{"formula": "CrCoNiRh", "space_group": "Pmmm", "property": "magnetocrystalline anisotropy and orbital moments", "method": {"name": "r²SCAN with spin–orbit coupling, in the projected form, by second variation, summed by tetrahedra", "program": "dft", "known_error": "On 20 ferromagnetic metals in our tests, given their measured structures and orders, it had the measured easy direction for 16 and the anisotropy constant within a factor of two for 10, but another order can reverse its sign. r²SCAN has no unique form for spins that can tilt. On 60 random magnets with small cells, in the DFT code but with smearing, older PAW data and coarser k-meshes, the spin–orbit part in its multicollinear form, which we trust less, differed from the projected form's by a median of 21%, and had the other sign for 6. In the projected form, second variation came within 10% of self-consistent runs for 56 of the 58 of those that had both."}, "notes": ["In the calculated order, spins are opposed in all of the Co–Cr pairs at 2.59 Å and in none of the Co–Co pairs at 3.61 Å. The real crystal's pattern can be another.", "The anisotropy is for 0 K, and includes the dipolar energy. We haven't tested the orbital moments against measurements.", "The remaining notes are on the crystal's structure and ground state.", "r²SCAN puts the magnetic metals Cr, Fe and Co too low in energy beside many of their compounds, so one that has been made can seem unstable, most of all where that element is among its competing phases.", "r²SCAN can give a metal moments that are too large, or that the real one lacks, and can choose the wrong order."], "structure": {"cell": {"a": 3.698, "b": 3.614, "c": 3.631}, "sites": [["Cr", "1a", 0, 0, 0], ["Co", "1d", 0.5, 0, 0.5], ["Ni", "1g", 0, 0.5, 0.5], ["Rh", "1f", 0.5, 0.5, 0]], "relaxed_in": "r²SCAN", "starting_structure": "a calculated one from the Alexandria database"}, "values": {"anisotropy_constant_MJ_per_m3": 0.63, "anisotropy_energy_meV_per_magnetic_atom": 0.095, "easy_axis": "a", "hard_axis": "b", "direction_is_clear_of_the_k_point_error": true, "spin_magnetisation_T": 0.06, "orbital_moments_μB": {"spins along a": {"Cr": -0.009, "Co": 0.085, "Ni": 0.033, "Rh": 0.049}, "spins along c": {"Cr": 0.006, "Co": 0.079, "Ni": 0.025, "Rh": 0.047}}}, "ground_state": {"method": "r²SCAN", "program": "dft", "energy_above_hull_meV_per_atom": 65, "magnetic_order": "ferrimagnetic"}, "notes_on_the_results": {"notes": ["Spin–orbit coupling is added to the collinear state by second variation. In r²SCAN the spin moments within atomic spheres are Cr 2.77, Co −1.93, Ni −0.45, Rh −0.47 μB. The magnetic atoms are taken to be those of Cr and Co.", "The easiest direction is a. Spins along c cost 0.095 meV per magnetic atom more, and along b, the hardest, 0.136. The barrier between the first two is K = 0.63 MJ/m³, to within about 0.04 from the k-points and how they are summed.", "In meV per magnetic atom, the energy along c less that along a is made of +0.094 from spin–orbit coupling in second variation with smearing, +0.007 from removing the smearing and −0.006 from the dipolar fields between the atoms (without a sample's shape). Half the change in each element's spin–orbit energy is Cr +0.058, Co +0.064, Ni +0.005, Rh −0.031. That splits what two elements cause together equally between them, and would add up to the first part if second order were exact.", "Orbital moments are means over a site's atoms, projected on orthogonalised (Löwdin) atomic orbitals, in second variation, and positive where parallel to the atom's spin.", "The anisotropy field 2|K|/M would be 25.1 T and the hardness 14.13, but no field, magnetic hardness or energy product is given as a value where μ₀M is under 0.2 T.", "The dipolar part is summed over the spin density of the run without spin–orbit coupling. It leaves out each atom's field on itself, taking an atom to be all the points that lie nearest to it.", "In its projected form, r²SCAN sees the spin density only along the direction that is being tested, so a tilt of the spins away from that direction has no exchange field.", "The finest k-mesh has 6,912 points. The directions' energies are summed on it by tetrahedra, which have no smearing but converge more slowly with the k-mesh. The density, the spin and orbital moments and the elements' shares have a Gaussian smearing of 0.1 eV. The PAW data and the cutoff, of 561 eV, are the defaults of the DFT code."]}, "run_times": {"this_property": ["r²SCAN single point (4 atoms, 864 k-points, spin-polarised): 16 s on 4 vCPUs (Intel Xeon).", "NumPy and SciPy, dipolar sum over the spin density: 1 s on 4 vCPUs (Intel Xeon).", "r²SCAN single point with force-theorem magnetic anisotropy, continued from the converged state (4 atoms, 864 k-points, 6,912-point k-mesh for the non-self-consistent bands, spin-polarised): 2.0 min on 4 vCPUs (Intel Xeon).", "Together these used 9.1 vCPU-minutes."]}}